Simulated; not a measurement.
{"formula": "K3Fe(PO4)2", "space_group": "P-3m1", "property": "electric field gradients and quadrupole couplings", "method": {"name": "r²SCAN+U (U = 2.5 eV on Fe)", "program": "dft", "known_error": "In our tests on 74 crystals, none a known magnet or with a U, 83 quadrupole couplings lay typically 10% from the measured ones, but small ones can be far off, and in four salts with nearly degenerate d orbitals Fe's Mössbauer splittings were mostly 1.6 to 3 times too large."}, "notes": ["The gradients are for atoms at rest. Vzz is the tensor's principal value of largest size. A coupling is the size of eQVzz/h, for the isotope's tabulated quadrupole moment Q (Stone, IAEA, INDC(NDS)-0833, 2021). A site's number counts its element's sites in the structure's order.", "The gradients are those of the magnetic state, whose order, uneven filling of the orbitals or slight distortion can give a site a gradient or an asymmetry that the structure's symmetry forbids. Where it makes a site's atoms differ, the largest is given. An NQR line leaves out the hyperfine field of that order, which would split it.", "The remaining notes are on the crystal's structure and ground state.", "In our tests on oxides, the gap in r²SCAN with a U missed measured ones by 0.5 eV on average, and was about as often too wide as too narrow.", "r²SCAN+U can choose the wrong magnetic order, or give one to a crystal that really has none."], "caution": "The crystal's structure or ground state is in some doubt; see the notes after the results.", "structure": {"cell": {"a": 5.388, "c": 7.499}, "sites": [["K", "1a", 0, 0, 0], ["K", "2d", "1/3", "2/3", 0.2702], ["Fe", "1b", 0, 0, 0.5], ["P", "2d", "1/3", "2/3", 0.726], ["O", "2d", "1/3", "2/3", 0.9269], ["O", "6i", 0.1768, 0.8232, 0.6556]], "relaxed_in": "r²SCAN+U (U = 2.5 eV on Fe)", "starting_structure": "a calculated one, made by putting other elements into a structure from the Materials Project or the Crystallography Open Database and relaxing it with the learned potential PET-OMat"}, "values": {"sites": {"K1": {"Vzz_1e21_V_per_m2": -0.168, "asymmetry": 0.01, "Vzz_axis": "along c", "isotope": "39K", "quadrupole_coupling_size_MHz": 0.245, "highest_NQR_line_MHz": 0.123}, "K2": {"Vzz_1e21_V_per_m2": 0.53, "asymmetry": 0.0, "Vzz_axis": "along c (towards a neighbouring O)", "isotope": "39K", "quadrupole_coupling_size_MHz": 0.774, "highest_NQR_line_MHz": 0.387}, "Fe": {"Vzz_1e21_V_per_m2": 1.91, "asymmetry": 0.01}, "P": {"Vzz_1e21_V_per_m2": -3.13, "asymmetry": 0.01}, "O1": {"Vzz_1e21_V_per_m2": 7.47, "asymmetry": 0.0, "isotope": "17O", "quadrupole_coupling_size_MHz": 4.63, "highest_NQR_line_MHz": 1.39}, "O2": {"Vzz_1e21_V_per_m2": 10.5, "asymmetry": 0.03, "isotope": "17O", "quadrupole_coupling_size_MHz": 6.48, "highest_NQR_line_MHz": 1.94}}}, "ground_state": {"method": "r²SCAN+U", "program": "dft", "energy_above_hull_meV_per_atom": 11, "magnetic_order": "antiferromagnetic"}, "notes_on_the_results": {"notes": ["The remaining notes are on the crystal's structure and ground state.", "The crystal lies 11 meV per atom above another structure of this formula, one built by analogy with a form of Na₃FeP₂O₈, in space group C2/c."]}, "run_times": {"this_property": ["r²SCAN+U single point with electric field gradients (28 atoms, 144 k-points, spin-polarised): 31 s on 16 vCPUs (Intel Xeon)."]}}